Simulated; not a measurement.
{"formula": "Rb2K2ZnP2", "space_group": "R-3m", "property": "electric field gradients and quadrupole couplings", "method": {"name": "r²SCAN+rVV10", "program": "dft", "known_error": "In our tests on 74 crystals, 83 quadrupole couplings of various elements lay typically 10% from the measured ones, and within 25% four times in five, though small ones can be far off."}, "notes": ["The gradients are for atoms at rest. Vzz is the tensor's principal value of largest size. A coupling is the size of eQVzz/h, for the isotope's tabulated quadrupole moment Q (Stone, IAEA, INDC(NDS)-0833, 2021).", "The remaining notes are on the crystal's structure and ground state.", "The gap in r²SCAN+rVV10 is typically 20 to 30% too narrow, by our tests."], "values": {"sites": {"Rb": {"Vzz_1e21_V_per_m2": -0.032, "asymmetry": 0.0, "isotope": "87Rb", "quadrupole_coupling_size_MHz": 0.102, "highest_NQR_line_MHz": 0.051}, "K": {"Vzz_1e21_V_per_m2": 3.24, "asymmetry": 0.0, "isotope": "39K", "quadrupole_coupling_size_MHz": 4.73, "highest_NQR_line_MHz": 2.37}, "Zn": {"Vzz_1e21_V_per_m2": -17.0, "asymmetry": 0.0, "Vzz_axis": "along c (towards a neighbouring P)", "isotope": "67Zn", "quadrupole_coupling_size_MHz": 50.2, "highest_NQR_line_MHz": 15.1}, "P": {"Vzz_1e21_V_per_m2": 1.83, "asymmetry": 0.0}}}, "structure": {"cell": {"a": 5.662, "c": 26.936}, "sites": [["Rb", "6c", 0, 0, 0.2078], ["K", "6c", 0, 0, 0.3811], ["Zn", "3a", 0, 0, 0], ["P", "6c", 0, 0, 0.0813]], "relaxed_in": "r²SCAN+rVV10", "starting_structure": "a calculated one, made by putting other elements into a structure from the Materials Project or the Crystallography Open Database and relaxing it with the learned potential PET-OMat"}, "ground_state": {"method": "r²SCAN+rVV10", "program": "dft", "energy_above_hull_meV_per_atom": 1, "magnetic_order": "none"}, "run_times": {"this_property": ["r²SCAN+rVV10 single point with electric field gradients (7 atoms, 196 k-points): 25 s on 4 vCPUs (Intel Xeon)."]}}